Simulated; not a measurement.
{"material": "ZrMo₂ on InGaP₂(001)", "family": "metallic compounds on III–V and II–VI semiconductors", "design": {"semiconductor": "InGaP2", "face": "(001)", "contact": "ZrMo2"}, "name": "ZrMo₂ on InGaP₂(001)", "semiconductor": "InGaP2", "semiconductor_face": "(001)", "contact": "ZrMo2", "contact_structure": "relaxed from COD 1522745", "contact_space_group": "Fd-3m", "spin": "none, so any magnetic order is left out", "terminating_element": null, "segregated_element": null, "method": "Periodic cells of alternating semiconductor and contact, each with two interfaces and its own orientation of the contact, which takes the strain. The learned potential PET-MAD chose each cell's endings and arrangement. Our DFT code then relaxed all but the semiconductor's middle in r²SCAN (PAW, 480 eV). A barrier joins r²SCAN's Fermi level to the bulk's HSE06 band edges through the electrostatic potential in that middle, with spin–orbit coupling in the valence edge. It and the interface energy are means of the cell's two interfaces. The interface energy is against the bulk semiconductor and the strained contact, whose strain energy is the learned potential's, at the chemical potentials given, which are in the middle of any range that is left free, and against the pure element for any added atoms. That with no reservoir has each cell at the potentials that favour it least, of those that the two crystals allow with the difference between the two mixed elements held as given. A relaxation has settled once its forces are under 0.12 eV/Å and the next step promises under 0.03 eV, or once they are under 0.35 eV/Å and two steps have gained under 0.03 eV.", "check_against_measurements": {"summary": "This method failed its comparison with measurements on such contacts. Against 47 published barriers of cleanly laid contacts on III–V crystals, nearly all pure metals and two on an antimony-covered face, it was 0.30 eV off (root mean square), and 0.19 eV too low on average. The difference between two contacts on one crystal was 0.22 eV off, which is worse than the 0.17 eV of predicting none, though the difference between two semiconductors under one metal did beat that. These compounds, the ordered alloys and interface energies are unchecked. So these values are this method's, and aren't known to be a real contact's.", "properties": {}}, "notes": ["every interface is clean and at 0 K; the search lets the outer 3 to 4 Å of each crystal mix, which for a reactive metal can take up most or all of the contact, as that may be only 11 Å thick", "the search is short and can miss the lowest arrangement, and the barriers have no image lowering or band bending", "the k-mesh is shifted to leave out the zone's centre, so states at a band's very edge aren't sampled; a negative barrier means that the Fermi level lies in the band, and its size is rough", "VASP supplied the band edges' small steps from the k-mesh to the true extrema, and the spin–orbit shift", "the two mixed elements' chemical potentials differ as the energies of formation of InP and GaP do, or as nearly as the contact allows", "InGaP₂ is an ordered crystal, which stands for the alloy with equal parts"], "caution": "Some of these results are doubtful; see the notes after them.", "electron_barrier_eV": 0.6, "hole_barrier_eV": 1.13, "hse06_band_gap_eV": 1.73, "interface_energy_J_per_m2": -0.31, "interface_energy_with_no_reservoir_J_per_m2": 0.03, "values_are": "means over the cells", "cells_without_a_result": 0, "barrier_standard_error_eV": 0.16, "barrier_standard_error_is": "from the difference between a cell's two interfaces", "chemical_potentials_against_the_elements_eV": {"In": -0.35, "Ga": -0.64, "P": -0.35, "Zr": -0.2, "Mo": -0.1}, "cells": [{"contact_face": "(311)", "contact_strains_percent": [5.4, -4.7], "area_angstrom2": 48.0, "formula": "Ga12In12Mo22P28Zr15", "electron_barrier_eV": 0.51, "hole_barrier_eV": 1.22, "interface_energy_J_per_m2": -0.46, "rough_electron_barriers_at_the_semiconductors_upper_and_lower_faces_from_the_field_in_its_middle_eV": [0.04, 0.99], "k_mesh": [6, 4, 1], "largest_force_eV_per_angstrom": 0.059, "relaxation_settled": true, "thickest_mixed_layer_angstrom": 2.6, "contact_atoms": 37, "contact_atoms_over_3.6_angstrom_from_the_semiconductors": 19, "structure_from_the_learned_potential": {"lattice_angstrom": [[4.002, 4.002, 0.0], [-8.004, 4.002, 0.0], [-0.949, 2.068, 38.073]], "species": ["Zr", "Mo", "Mo", "Mo", "Zr", "Mo", "P", "Zr", "Mo", "Mo", "Zr", "P", "P", "P", "Zr", "In", "In", "In", "P", "P", "P", "Ga", "Ga", "Ga", "P", "P", "P", "In", "In", "In", "P", "P", "P", "Ga", "Ga", "Ga", "P", "P", "P", "In", "In", "In", "P", "P", "P", "Ga", "Ga", "Ga", "P", "P", "P", "In", "In", "In", "P", "P", "P", "Ga", "Ga", "Zr", "Zr", "Ga", "P", "P", "P", "Zr", "Mo", "Mo", "Mo", "Zr", "Mo", "Zr", "Mo", "Mo", "Mo", "Zr", "Mo", "Zr", "Mo", "Mo", "Mo", "Zr", "Mo", "Zr", "Mo", "Mo", "Mo", "Zr", "Mo"], "cartesian_positions_angstrom": [[-3.736, 6.862, -15.782], [1.185, 2.056, -15.475], [-0.79, 5.999, -15.368], [-2.774, 4.003, -15.319], [-1.905, 1.116, -15.158], [-5.209, 4.406, -14.355], [0.328, 0.548, -13.738], [-0.258, 3.551, -13.336], [-3.412, 2.948, -12.964], [2.58, 2.774, -12.94], [-2.631, 6.047, -12.869], [1.846, 5.038, -12.362], [-5.016, 4.492, -11.915], [-1.767, 4.045, -11.312], [0.269, 0.681, -11.196], [2.236, 2.73, -10.006], [-2.143, 6.243, -9.858], [-2.162, 2.037, -9.764], [0.118, 1.95, -8.52], [-0.14, 6.038, -8.293], [-4.06, 5.98, -8.238], [-4.018, 4.0, -6.949], [0.038, -0.001, -7.025], [0.011, 3.974, -7.093], [-6.017, 4.007, -5.682], [2.005, 4.02, -5.756], [-1.969, 3.981, -5.732], [-2.001, 6.003, -4.164], [2.001, 2.001, -4.164], [-2.001, 2.001, -4.164], [-4.002, 2.001, -2.616], [-4.002, 6.003, -2.616], [0.0, 2.001, -2.616], [-4.002, 4.002, -1.308], [0.0, 0.0, -1.308], [0.0, 4.002, -1.308], [-6.003, 4.002, 0.0], [2.001, 4.002, 0.0], [-2.001, 4.002, 0.0], [-2.001, 6.003, 1.549], [2.001, 2.001, 1.549], [-2.001, 2.001, 1.549], [-4.002, 2.001, 3.098], [-4.002, 6.003, 3.098], [0.0, 2.001, 3.098], [-4.002, 4.002, 4.406], [0.0, 0.0, 4.406], [0.0, 4.002, 4.406], [-6.013, 4.003, 5.706], [1.995, 4.02, 5.755], [-1.985, 3.974, 5.723], [-1.956, 5.999, 7.203], [1.932, 1.987, 7.237], [-1.989, 2.018, 7.317], [-3.996, 5.846, 8.712], [-4.025, 2.029, 8.894], [-0.014, 1.909, 8.991], [-0.093, 4.011, 10.061], [-4.107, 3.98, 10.3], [-5.811, 6.18, 10.689], [-2.46, 6.571, 10.749], [-0.279, 0.615, 11.086], [-2.011, 4.019, 11.486], [0.888, 3.745, 12.34], [-2.452, 6.969, 13.17], [-1.866, 2.061, 13.253], [1.002, 1.331, 13.315], [3.114, 3.294, 13.38], [-0.912, 5.201, 13.408], [-4.103, 4.469, 13.486], [0.708, 3.596, 14.787], [-2.536, 6.888, 15.631], [-1.68, 3.994, 15.73], [-5.611, 5.98, 15.744], [-3.639, 2.007, 15.773], [-0.72, 1.059, 16.051], [-4.002, 4.349, 16.866], [0.748, 3.585, 17.785], [-6.336, 4.692, 18.076], [-4.348, 6.678, 18.086], [-2.357, 2.7, 18.052], [-1.434, 5.781, 18.376], [-0.685, 1.023, 19.195], [-3.964, 4.302, 20.082], [0.943, 5.407, 20.332], [-1.072, 3.397, 20.32], [-3.039, 7.359, 20.384], [1.846, 2.465, 20.647], [-1.395, 5.757, 21.543]]}, "structure_relaxed_in_r2scan": {"lattice_angstrom": [[4.002, 4.002, 0.0], [-8.004, 4.002, 0.0], [-1.032, 2.096, 38.09]], "species": ["Zr", "Mo", "Mo", "Mo", "Zr", "Mo", "P", "Zr", "Mo", "Mo", "Zr", "P", "P", "P", "Zr", "In", "In", "In", "P", "P", "P", "Ga", "Ga", "Ga", "P", "P", "P", "In", "In", "In", "P", "P", "P", "Ga", "Ga", "Ga", "P", "P", "P", "In", "In", "In", "P", "P", "P", "Ga", "Ga", "Ga", "P", "P", "P", "In", "In", "In", "P", "P", "P", "Ga", "Ga", "Zr", "Zr", "Ga", "P", "P", "P", "Zr", "Mo", "Mo", "Mo", "Zr", "Mo", "Zr", "Mo", "Mo", "Mo", "Zr", "Mo", "Zr", "Mo", "Mo", "Mo", "Zr", "Mo", "Zr", "Mo", "Mo", "Mo", "Zr", "Mo"], "cartesian_positions_angstrom": [[-3.662, 6.845, -15.791], [1.266, 2.032, -15.443], [-0.721, 5.986, -15.386], [-2.709, 3.996, -15.381], [-1.841, 1.096, -15.207], [-5.12, 4.359, -14.36], [0.344, 0.503, -13.686], [-0.19, 3.526, -13.348], [-3.387, 2.856, -13.006], [2.646, 2.706, -13.013], [-2.564, 6.037, -12.872], [2.018, 5.017, -12.455], [-5.054, 4.34, -11.913], [-1.783, 3.97, -11.338], [0.31, 0.698, -11.134], [2.148, 2.855, -10.043], [-2.221, 6.144, -9.865], [-2.144, 1.904, -9.736], [0.115, 2.013, -8.451], [-0.168, 6.054, -8.307], [-4.145, 5.995, -8.249], [-4.043, 4.016, -6.968], [0.019, 0.016, -7.034], [-0.01, 4.007, -7.074], [-6.032, 4.006, -5.671], [1.992, 4.025, -5.732], [-1.999, 3.991, -5.722], [-2.001, 6.003, -4.164], [2.001, 2.001, -4.164], [-2.001, 2.001, -4.164], [-4.002, 2.001, -2.616], [-4.002, 6.003, -2.616], [0.0, 2.001, -2.616], [-4.002, 4.002, -1.308], [0.0, 0.0, -1.308], [0.0, 4.002, -1.308], [-6.003, 4.002, 0.0], [2.001, 4.002, 0.0], [-2.001, 4.002, 0.0], [-2.001, 6.003, 1.549], [2.001, 2.001, 1.549], [-2.001, 2.001, 1.549], [-4.002, 2.001, 3.098], [-4.002, 6.003, 3.098], [0.0, 2.001, 3.098], [-4.002, 4.002, 4.406], [0.0, 0.0, 4.406], [0.0, 4.002, 4.406], [-6.011, 4.02, 5.705], [2.004, 4.029, 5.738], [-1.984, 3.983, 5.723], [-1.967, 6.014, 7.22], [1.94, 2.013, 7.253], [-1.976, 2.017, 7.326], [-3.993, 5.836, 8.73], [-4.015, 2.061, 8.875], [0.008, 1.947, 8.968], [-0.048, 4.072, 10.073], [-4.138, 3.975, 10.315], [-5.887, 6.161, 10.651], [-2.528, 6.576, 10.772], [-0.437, 0.643, 11.082], [-2.015, 4.026, 11.47], [0.93, 3.782, 12.34], [-2.434, 6.981, 13.176], [-1.887, 2.082, 13.306], [0.981, 1.302, 13.286], [3.12, 3.254, 13.354], [-0.872, 5.214, 13.39], [-4.092, 4.456, 13.467], [0.69, 3.555, 14.756], [-2.542, 6.863, 15.646], [-1.685, 3.976, 15.759], [-5.624, 5.961, 15.73], [-3.652, 1.982, 15.78], [-0.748, 1.034, 16.071], [-4.008, 4.331, 16.876], [0.735, 3.56, 17.788], [-6.352, 4.678, 18.077], [-4.356, 6.665, 18.08], [-2.363, 2.671, 18.07], [-1.448, 5.76, 18.381], [-0.704, 1.007, 19.214], [-3.973, 4.29, 20.077], [0.931, 5.385, 20.342], [-1.083, 3.383, 20.332], [-3.057, 7.365, 20.365], [1.829, 2.465, 20.662], [-1.41, 5.757, 21.546]]}}, {"contact_face": "(111)", "contact_strains_percent": [5.4, 1.4], "area_angstrom2": 80.1, "formula": "Ga20In20Mo39P45Zr27", "electron_barrier_eV": 0.64, "hole_barrier_eV": 1.09, "interface_energy_J_per_m2": -0.18, "rough_electron_barriers_at_the_semiconductors_upper_and_lower_faces_from_the_field_in_its_middle_eV": [0.51, 0.77], "k_mesh": [6, 2, 1], "largest_force_eV_per_angstrom": 0.08, "relaxation_settled": true, "thickest_mixed_layer_angstrom": 2.6, "contact_atoms": 66, "contact_atoms_over_3.6_angstrom_from_the_semiconductors": 40, "structure_from_the_learned_potential": {"lattice_angstrom": [[4.002, 4.002, 0.0], [-12.006, 8.004, 0.0], [-5.918, 2.454, 39.261]], "species": ["Mo", "Mo", "Mo", "Mo", "Mo", "Mo", "Mo", "Mo", "Mo", "Zr", "Zr", "Zr", "P", "P", "Mo", "Mo", "Zr", "Zr", "Mo", "P", "P", "P", "In", "Zr", "Zr", "In", "In", "In", "In", "P", "P", "P", "P", "P", "Ga", "Ga", "Ga", "Ga", "Ga", "P", "P", "P", "P", "P", "In", "In", "In", "In", "In", "P", "P", "P", "P", "P", "Ga", "Ga", "Ga", "Ga", "Ga", "P", "P", "P", "P", "P", "In", "In", "In", "In", "In", "P", "P", "P", "P", "P", "Ga", "Ga", "Ga", "Ga", "Ga", "P", "P", "P", "P", "P", "In", "In", "In", "In", "In", "P", "P", "P", "P", "P", "Ga", "Ga", "Ga", "Ga", "Zr", "Zr", "Ga", "P", "P", "P", "P", "P", "Zr", "Zr", "Zr", "Mo", "Mo", "Mo", "Zr", "Zr", "Zr", "Mo", "Mo", "Mo", "Mo", "Mo", "Mo", "Mo", "Mo", "Mo", "Zr", "Zr", "Zr", "Mo", "Mo", "Mo", "Zr", "Zr", "Zr", "Mo", "Mo", "Mo", "Mo", "Mo", "Mo", "Mo", "Mo", "Mo", "Zr", "Zr", "Zr", "Mo", "Mo", "Mo", "Zr", "Zr", "Zr"], "cartesian_positions_angstrom": [[-5.45, 7.497, -15.157], [-8.83, 10.844, -15.127], [0.497, 3.522, -15.076], [-2.145, 4.219, -15.019], [-0.148, 6.233, -14.984], [-10.802, 8.841, -14.996], [-4.805, 4.885, -14.939], [-6.085, 10.305, -14.889], [-7.473, 5.563, -14.838], [-1.461, 1.499, -13.557], [-2.758, 6.894, -13.304], [-7.758, 8.537, -13.339], [-7.736, 11.426, -13.048], [-4.963, 8.428, -12.994], [-0.591, 4.673, -12.892], [-5.86, 6.052, -12.763], [1.686, 2.526, -12.491], [-3.573, 3.772, -12.428], [-9.562, 6.657, -12.333], [-0.78, 2.808, -11.4], [-5.709, 4.28, -11.11], [-9.22, 8.661, -11.014], [1.151, 5.182, -10.668], [0.148, 0.513, -10.569], [-4.149, 8.117, -10.47], [-2.038, 5.709, -10.309], [-6.309, 9.934, -9.721], [-6.951, 7.051, -10.339], [2.01, 2.59, -9.335], [-4.132, 6.114, -8.64], [-0.113, 5.942, -8.543], [-8.103, 5.92, -8.31], [-0.19, 1.882, -8.287], [-8.015, 10.102, -7.951], [-7.969, 7.924, -6.952], [-4.02, 4.033, -7.265], [-3.896, 7.876, -7.055], [0.034, 0.118, -6.767], [-0.111, 4.024, -7.097], [-9.933, 8.007, -5.626], [-1.923, 8.002, -5.773], [-5.925, 7.977, -5.738], [1.905, 4.015, -5.698], [-2.082, 4.016, -5.787], [-6.003, 10.005, -4.164], [-2.001, 6.003, -4.164], [-6.003, 6.003, -4.164], [2.001, 2.001, -4.164], [-2.001, 2.001, -4.164], [-8.004, 6.003, -2.616], [0.0, 6.003, -2.616], [-4.002, 6.003, -2.616], [-8.004, 10.005, -2.616], [0.0, 2.001, -2.616], [-8.004, 8.004, -1.308], [-4.002, 4.002, -1.308], [-4.002, 8.004, -1.308], [0.0, 0.0, -1.308], [0.0, 4.002, -1.308], [-10.005, 8.004, 0.0], [-2.001, 8.004, 0.0], [-6.003, 8.004, 0.0], [2.001, 4.002, 0.0], [-2.001, 4.002, 0.0], [-6.003, 10.005, 1.549], [-2.001, 6.003, 1.549], [-6.003, 6.003, 1.549], [2.001, 2.001, 1.549], [-2.001, 2.001, 1.549], [-8.004, 6.003, 3.098], [0.0, 6.003, 3.098], [-4.002, 6.003, 3.098], [-8.004, 10.005, 3.098], [0.0, 2.001, 3.098], [-8.004, 8.004, 4.406], [-4.002, 4.002, 4.406], [-4.002, 8.004, 4.406], [0.0, 0.0, 4.406], [0.0, 4.002, 4.406], [-9.998, 7.97, 5.673], [-1.975, 7.917, 5.719], [-6.01, 7.97, 5.674], [1.97, 4.117, 5.74], [-1.994, 3.993, 5.814], [1.858, 2.018, 7.084], [-5.905, 9.959, 7.189], [-6.011, 5.95, 7.171], [-1.843, 5.997, 7.415], [-2.148, 2.039, 7.482], [-8.051, 10.064, 8.509], [-4.016, 6.024, 8.702], [-7.967, 5.887, 8.755], [0.021, 2.077, 8.789], [-0.032, 6.142, 9.362], [-8.024, 11.914, 9.831], [-3.984, 7.82, 10.144], [-4.098, 4.346, 10.309], [-8.28, 8.993, 10.499], [0.867, 2.128, 11.22], [-8.07, 6.346, 11.261], [-0.096, 4.785, 11.524], [-10.298, 7.69, 11.846], [2.568, 4.254, 11.86], [-5.762, 5.216, 11.92], [-6.174, 8.609, 11.956], [-2.675, 5.229, 12.075], [-3.567, 7.69, 13.042], [-1.973, 2.733, 13.071], [-8.598, 9.411, 13.203], [0.284, 0.497, 13.631], [-6.495, 6.926, 13.625], [-1.068, 5.77, 13.761], [-5.592, 10.214, 14.137], [1.107, 3.624, 14.163], [-4.372, 4.732, 14.173], [-0.873, 1.583, 15.758], [-5.01, 7.479, 15.748], [-1.572, 4.204, 15.762], [-2.314, 6.83, 15.774], [-6.997, 5.448, 15.766], [0.464, 6.213, 15.775], [-7.606, 8.188, 15.77], [-10.21, 8.92, 15.778], [-8.242, 10.939, 15.771], [-5.608, 10.196, 17.361], [-4.281, 4.848, 17.378], [1.087, 3.557, 17.375], [-3.399, 7.966, 17.87], [-2.03, 2.651, 17.886], [-8.712, 9.336, 17.88], [-6.515, 7.094, 18.405], [-1.158, 5.761, 18.422], [0.184, 0.44, 18.423], [-5.835, 4.428, 20.008], [-0.493, 3.098, 20.021], [-7.167, 9.769, 20.015], [-3.843, 6.436, 19.984], [1.504, 5.091, 20.043], [-9.172, 7.768, 20.016], [-4.514, 9.106, 19.998], [-3.152, 3.76, 20.024], [2.174, 2.424, 20.018], [-6.518, 7.112, 21.591], [-1.153, 5.766, 21.616], [0.161, 0.415, 21.617], [-4.311, 4.872, 22.104], [1.084, 3.556, 22.163], [-5.629, 10.236, 22.174], [-3.419, 7.996, 22.597], [-2.058, 2.651, 22.697], [-8.726, 9.346, 22.684]]}, "structure_relaxed_in_r2scan": {"lattice_angstrom": [[4.002, 4.002, 0.0], [-12.006, 8.004, 0.0], [-5.956, 2.442, 39.218]], "species": ["Mo", "Mo", "Mo", "Mo", "Mo", "Mo", "Mo", "Mo", "Mo", "Zr", "Zr", "Zr", "P", "P", "Mo", "Mo", "Zr", "Zr", "Mo", "P", "P", "P", "In", "Zr", "Zr", "In", "In", "In", "In", "P", "P", "P", "P", "P", "Ga", "Ga", "Ga", "Ga", "Ga", "P", "P", "P", "P", "P", "In", "In", "In", "In", "In", "P", "P", "P", "P", "P", "Ga", "Ga", "Ga", "Ga", "Ga", "P", "P", "P", "P", "P", "In", "In", "In", "In", "In", "P", "P", "P", "P", "P", "Ga", "Ga", "Ga", "Ga", "Ga", "P", "P", "P", "P", "P", "In", "In", "In", "In", "In", "P", "P", "P", "P", "P", "Ga", "Ga", "Ga", "Ga", "Zr", "Zr", "Ga", "P", "P", "P", "P", "P", "Zr", "Zr", "Zr", "Mo", "Mo", "Mo", "Zr", "Zr", "Zr", "Mo", "Mo", "Mo", "Mo", "Mo", "Mo", "Mo", "Mo", "Mo", "Zr", "Zr", "Zr", "Mo", "Mo", "Mo", "Zr", "Zr", "Zr", "Mo", "Mo", "Mo", "Mo", "Mo", "Mo", "Mo", "Mo", "Mo", "Zr", "Zr", "Zr", "Mo", "Mo", "Mo", "Zr", "Zr", "Zr"], "cartesian_positions_angstrom": [[-5.43, 7.564, -15.185], [-8.812, 10.882, -15.153], [0.514, 3.547, -15.059], [-2.127, 4.245, -15.035], [-0.12, 6.262, -14.988], [-10.751, 8.886, -14.939], [-4.774, 4.923, -14.952], [-6.061, 10.351, -14.95], [-7.418, 5.629, -14.776], [-1.45, 1.546, -13.549], [-2.73, 6.947, -13.364], [-7.743, 8.602, -13.336], [-7.779, 11.44, -13.026], [-4.972, 8.458, -12.989], [-0.567, 4.716, -12.909], [-5.77, 6.046, -12.799], [1.66, 2.558, -12.491], [-3.554, 3.816, -12.46], [-9.55, 6.681, -12.36], [-0.78, 2.812, -11.369], [-5.753, 4.267, -11.117], [-9.257, 8.7, -10.998], [1.163, 5.201, -10.682], [0.13, 0.51, -10.579], [-4.184, 8.015, -10.396], [-2.033, 5.691, -10.325], [-6.378, 9.84, -9.827], [-7.064, 6.983, -10.461], [1.981, 2.63, -9.317], [-4.148, 6.084, -8.595], [-0.11, 5.921, -8.538], [-8.131, 5.928, -8.333], [-0.197, 1.878, -8.252], [-8.005, 10.1, -7.975], [-7.976, 7.922, -6.974], [-4.032, 4.004, -7.247], [-3.903, 7.901, -7.057], [0.052, 0.104, -6.765], [-0.109, 4.018, -7.079], [-9.92, 8.004, -5.619], [-1.933, 7.999, -5.758], [-5.936, 7.981, -5.735], [1.913, 4.007, -5.693], [-2.088, 4.01, -5.769], [-6.003, 10.005, -4.164], [-2.001, 6.003, -4.164], [-6.003, 6.003, -4.164], [2.001, 2.001, -4.164], [-2.001, 2.001, -4.164], [-8.004, 6.003, -2.616], [0.0, 6.003, -2.616], [-4.002, 6.003, -2.616], [-8.004, 10.005, -2.616], [0.0, 2.001, -2.616], [-8.004, 8.004, -1.308], [-4.002, 4.002, -1.308], [-4.002, 8.004, -1.308], [0.0, 0.0, -1.308], [0.0, 4.002, -1.308], [-10.005, 8.004, 0.0], [-2.001, 8.004, 0.0], [-6.003, 8.004, 0.0], [2.001, 4.002, 0.0], [-2.001, 4.002, 0.0], [-6.003, 10.005, 1.549], [-2.001, 6.003, 1.549], [-6.003, 6.003, 1.549], [2.001, 2.001, 1.549], [-2.001, 2.001, 1.549], [-8.004, 6.003, 3.098], [0.0, 6.003, 3.098], [-4.002, 6.003, 3.098], [-8.004, 10.005, 3.098], [0.0, 2.001, 3.098], [-8.004, 8.004, 4.406], [-4.002, 4.002, 4.406], [-4.002, 8.004, 4.406], [0.0, 0.0, 4.406], [0.0, 4.002, 4.406], [-9.998, 8.0, 5.67], [-1.985, 7.958, 5.718], [-6.008, 7.997, 5.675], [1.972, 4.116, 5.744], [-1.995, 4.001, 5.801], [1.824, 2.031, 7.123], [-5.895, 9.996, 7.19], [-6.031, 5.991, 7.194], [-1.831, 6.018, 7.387], [-2.152, 2.05, 7.489], [-8.045, 10.088, 8.505], [-4.012, 6.068, 8.672], [-7.983, 5.963, 8.806], [0.002, 2.073, 8.839], [-0.04, 6.145, 9.317], [-7.996, 11.901, 9.865], [-4.02, 7.85, 10.122], [-4.076, 4.35, 10.258], [-8.016, 8.633, 10.239], [0.748, 2.087, 11.347], [-8.003, 6.278, 11.398], [-0.065, 4.833, 11.526], [-10.225, 7.748, 11.798], [2.566, 3.978, 11.869], [-5.664, 5.09, 11.969], [-6.129, 8.558, 11.891], [-2.713, 5.16, 12.056], [-3.56, 7.637, 13.037], [-1.968, 2.671, 13.146], [-8.594, 9.365, 13.14], [0.251, 0.422, 13.631], [-6.468, 6.886, 13.616], [-1.088, 5.73, 13.743], [-5.596, 10.161, 14.116], [1.096, 3.556, 14.215], [-4.33, 4.715, 14.222], [-0.894, 1.549, 15.776], [-5.022, 7.44, 15.714], [-1.566, 4.187, 15.771], [-2.299, 6.813, 15.774], [-7.0, 5.408, 15.748], [0.458, 6.18, 15.763], [-7.616, 8.156, 15.734], [-10.207, 8.907, 15.742], [-8.244, 10.92, 15.726], [-5.627, 10.199, 17.302], [-4.293, 4.832, 17.364], [1.079, 3.548, 17.364], [-3.426, 7.948, 17.849], [-2.036, 2.652, 17.887], [-8.715, 9.329, 17.853], [-6.525, 7.085, 18.373], [-1.173, 5.752, 18.409], [0.18, 0.426, 18.393], [-5.858, 4.427, 19.977], [-0.501, 3.116, 20.007], [-7.186, 9.786, 19.978], [-3.862, 6.446, 19.964], [1.514, 5.107, 20.026], [-9.183, 7.774, 19.968], [-4.544, 9.109, 19.962], [-3.175, 3.772, 20.002], [2.185, 2.435, 19.991], [-6.545, 7.136, 21.56], [-1.17, 5.791, 21.607], [0.15, 0.446, 21.596], [-4.328, 4.893, 22.064], [1.088, 3.592, 22.115], [-5.634, 10.246, 22.102], [-3.434, 8.011, 22.582], [-2.053, 2.67, 22.685], [-8.737, 9.367, 22.657]]}}, {"contact_face": "(100)", "contact_strains_percent": [5.4, 5.4], "area_angstrom2": 64.1, "formula": "Ga16In16Mo32P37Zr21", "electron_barrier_eV": 0.64, "hole_barrier_eV": 1.09, "interface_energy_J_per_m2": -0.31, "k_mesh": [4, 4, 1], "largest_force_eV_per_angstrom": 0.092, "relaxation_settled": true, "thickest_mixed_layer_angstrom": 2.5, "contact_atoms": 53, "contact_atoms_over_3.6_angstrom_from_the_semiconductors": 34, "structure_from_the_learned_potential": {"lattice_angstrom": [[8.004, 0.0, 0.0], [0.0, 8.004, 0.0], [-1.897, -2.911, 40.008]], "species": ["Mo", "Mo", "Mo", "Mo", "Zr", "Zr", "Mo", "Mo", "Mo", "Mo", "Zr", "Zr", "P", "P", "P", "P", "P", "Zr", "In", "In", "In", "In", "P", "P", "P", "P", "Ga", "Ga", "Ga", "Ga", "P", "P", "P", "P", "In", "In", "In", "In", "P", "P", "P", "P", "Ga", "Ga", "Ga", "Ga", "P", "P", "P", "P", "In", "In", "In", "In", "P", "P", "P", "P", "Ga", "Ga", "Ga", "Ga", "P", "P", "P", "P", "In", "In", "In", "In", "P", "P", "P", "Ga", "Zr", "Ga", "P", "Zr", "Ga", "P", "P", "Ga", "P", "P", "Zr", "Zr", "Mo", "Mo", "Mo", "Mo", "Zr", "Zr", "Mo", "Mo", "Mo", "Mo", "Zr", "Zr", "Mo", "Mo", "Mo", "Mo", "Zr", "Zr", "Mo", "Mo", "Mo", "Mo", "Zr", "Zr", "Mo", "Mo", "Mo", "Mo", "Zr", "Zr", "Mo", "Mo", "Mo", "Mo", "Zr", "Zr"], "cartesian_positions_angstrom": [[2.075, 2.534, -15.449], [8.064, 0.594, -15.45], [6.062, 6.605, -15.445], [4.099, 4.56, -15.434], [3.088, 7.589, -14.655], [7.116, 3.626, -14.598], [2.056, 4.514, -13.738], [8.091, 6.564, -13.701], [6.072, 0.648, -13.614], [4.085, 2.586, -13.461], [1.131, 1.411, -12.79], [5.005, 5.741, -12.797], [2.137, 6.476, -12.365], [4.025, 0.441, -12.27], [6.292, 2.926, -12.207], [7.033, 7.503, -11.677], [2.547, 3.415, -11.61], [0.154, 4.762, -11.435], [6.024, 1.576, -9.982], [5.776, 5.736, -9.865], [2.048, 6.833, -9.788], [2.006, 1.659, -9.741], [7.972, 5.904, -8.492], [4.07, 2.024, -8.345], [-0.054, 2.017, -8.324], [3.923, 6.091, -8.244], [-0.003, -0.016, -7.08], [-0.011, 4.001, -7.03], [4.052, 8.078, -6.956], [3.984, 4.022, -7.019], [6.05, -0.008, -5.707], [5.994, 4.018, -5.723], [1.997, 7.998, -5.738], [1.985, 3.994, -5.725], [6.003, 6.003, -4.164], [6.003, 2.001, -4.164], [2.001, 6.003, -4.164], [2.001, 2.001, -4.164], [8.004, 6.003, -2.616], [0.0, 2.001, -2.616], [4.002, 6.003, -2.616], [4.002, 2.001, -2.616], [0.0, 0.0, -1.308], [0.0, 4.002, -1.308], [4.002, 8.004, -1.308], [4.002, 4.002, -1.308], [6.003, 0.0, 0.0], [6.003, 4.002, 0.0], [2.001, 8.004, 0.0], [2.001, 4.002, 0.0], [6.003, 6.003, 1.549], [6.003, 2.001, 1.549], [2.001, 6.003, 1.549], [2.001, 2.001, 1.549], [8.004, 6.003, 3.098], [0.0, 2.001, 3.098], [4.002, 6.003, 3.098], [4.002, 2.001, 3.098], [0.0, 0.0, 4.406], [0.0, 4.002, 4.406], [4.002, 8.004, 4.406], [4.002, 4.002, 4.406], [6.018, 0.005, 5.688], [5.974, 4.128, 5.799], [1.984, 7.859, 5.64], [2.031, 3.983, 5.768], [6.006, 2.03, 7.175], [1.996, 5.959, 7.385], [2.186, 1.872, 7.109], [5.901, 6.167, 7.46], [0.103, 2.396, 8.74], [8.001, 6.511, 8.929], [3.852, 6.49, 9.232], [4.156, 0.865, 8.725], [1.607, 0.562, 9.932], [0.062, 4.44, 9.973], [3.45, 2.474, 10.258], [6.056, 2.15, 10.443], [4.234, 5.796, 11.717], [5.698, 8.091, 11.823], [1.316, 4.419, 11.935], [0.346, 1.581, 12.127], [6.081, 3.878, 12.363], [2.067, 7.816, 12.422], [3.187, 2.571, 12.801], [7.486, 6.506, 12.859], [6.186, 1.657, 13.691], [4.228, 7.656, 13.735], [2.334, 5.674, 13.706], [0.166, 3.602, 13.865], [5.156, 4.721, 14.675], [1.156, 0.7, 14.784], [2.222, 3.671, 15.544], [6.223, 7.637, 15.542], [4.205, 1.663, 15.535], [0.22, 5.659, 15.576], [3.194, 6.695, 16.467], [7.152, 2.685, 16.487], [2.21, 1.69, 17.372], [6.179, 5.674, 17.353], [4.19, 3.676, 17.34], [0.174, 7.667, 17.36], [5.186, 0.675, 18.261], [1.19, 4.682, 18.266], [0.198, 1.674, 19.161], [4.192, 5.679, 19.161], [6.19, 3.68, 19.172], [2.193, 7.681, 19.164], [7.192, 6.682, 20.059], [3.193, 2.678, 20.06], [6.186, 1.673, 20.945], [2.194, 5.682, 20.963], [0.2, 3.687, 20.956], [4.188, 7.68, 20.969], [1.194, 0.671, 21.852], [5.186, 4.686, 21.85], [4.185, 1.68, 22.768], [0.181, 5.69, 22.757], [2.204, 3.664, 22.758], [6.182, 7.678, 22.754], [3.187, 6.7, 23.685], [7.194, 2.676, 23.611]]}, "structure_relaxed_in_r2scan": {"lattice_angstrom": [[8.004, 0.0, 0.0], [0.0, 8.004, 0.0], [-1.886, -2.882, 39.944]], "species": ["Mo", "Mo", "Mo", "Mo", "Zr", "Zr", "Mo", "Mo", "Mo", "Mo", "Zr", "Zr", "P", "P", "P", "P", "P", "Zr", "In", "In", "In", "In", "P", "P", "P", "P", "Ga", "Ga", "Ga", "Ga", "P", "P", "P", "P", "In", "In", "In", "In", "P", "P", "P", "P", "Ga", "Ga", "Ga", "Ga", "P", "P", "P", "P", "In", "In", "In", "In", "P", "P", "P", "P", "Ga", "Ga", "Ga", "Ga", "P", "P", "P", "P", "In", "In", "In", "In", "P", "P", "P", "Ga", "Zr", "Ga", "P", "Zr", "Ga", "P", "P", "Ga", "P", "P", "Zr", "Zr", "Mo", "Mo", "Mo", "Mo", "Zr", "Zr", "Mo", "Mo", "Mo", "Mo", "Zr", "Zr", "Mo", "Mo", "Mo", "Mo", "Zr", "Zr", "Mo", "Mo", "Mo", "Mo", "Zr", "Zr", "Mo", "Mo", "Mo", "Mo", "Zr", "Zr", "Mo", "Mo", "Mo", "Mo", "Zr", "Zr"], "cartesian_positions_angstrom": [[2.046, 2.522, -15.487], [8.038, 0.591, -15.485], [6.069, 6.588, -15.485], [4.085, 4.552, -15.446], [3.027, 7.622, -14.692], [7.096, 3.655, -14.654], [2.087, 4.496, -13.8], [8.093, 6.629, -13.697], [6.031, 0.666, -13.677], [4.071, 2.578, -13.463], [0.992, 1.553, -12.829], [5.085, 5.768, -12.828], [2.193, 6.432, -12.394], [3.97, 0.318, -12.312], [6.35, 2.918, -12.243], [7.019, 7.558, -11.693], [2.466, 3.432, -11.6], [0.108, 4.8, -11.524], [6.094, 1.634, -9.977], [5.773, 5.72, -9.872], [2.055, 6.757, -9.803], [2.02, 1.596, -9.789], [7.969, 5.919, -8.476], [4.085, 1.996, -8.37], [-0.001, 2.017, -8.312], [3.932, 6.067, -8.242], [-0.005, -0.023, -7.08], [0.002, 4.009, -7.033], [4.054, 8.063, -6.964], [3.994, 3.992, -7.037], [6.049, -0.007, -5.697], [5.999, 4.013, -5.722], [1.997, 8.003, -5.73], [2.0, 3.995, -5.721], [6.003, 6.003, -4.164], [6.003, 2.001, -4.164], [2.001, 6.003, -4.164], [2.001, 2.001, -4.164], [8.004, 6.003, -2.616], [0.0, 2.001, -2.616], [4.002, 6.003, -2.616], [4.002, 2.001, -2.616], [0.0, 0.0, -1.308], [0.0, 4.002, -1.308], [4.002, 8.004, -1.308], [4.002, 4.002, -1.308], [6.003, 0.0, 0.0], [6.003, 4.002, 0.0], [2.001, 8.004, 0.0], [2.001, 4.002, 0.0], [6.003, 6.003, 1.549], [6.003, 2.001, 1.549], [2.001, 6.003, 1.549], [2.001, 2.001, 1.549], [8.004, 6.003, 3.098], [0.0, 2.001, 3.098], [4.002, 6.003, 3.098], [4.002, 2.001, 3.098], [0.0, 0.0, 4.406], [0.0, 4.002, 4.406], [4.002, 8.004, 4.406], [4.002, 4.002, 4.406], [6.021, -0.003, 5.698], [5.976, 4.112, 5.816], [1.985, 7.896, 5.642], [2.031, 4.002, 5.763], [6.02, 2.016, 7.223], [2.041, 5.987, 7.382], [2.165, 1.906, 7.148], [5.92, 6.152, 7.474], [0.1, 2.454, 8.812], [8.042, 6.562, 8.88], [3.893, 6.47, 9.195], [4.145, 0.861, 8.736], [1.608, 0.602, 9.993], [0.069, 4.53, 9.984], [3.437, 2.524, 10.267], [6.035, 2.213, 10.488], [4.333, 5.766, 11.804], [5.7, 8.077, 11.803], [1.357, 4.434, 11.924], [0.314, 1.513, 12.197], [6.076, 3.9, 12.388], [2.027, 7.828, 12.454], [3.108, 2.547, 12.813], [7.502, 6.528, 12.86], [6.158, 1.638, 13.705], [4.232, 7.648, 13.724], [2.305, 5.653, 13.747], [0.157, 3.595, 13.84], [5.136, 4.708, 14.683], [1.152, 0.662, 14.835], [2.202, 3.666, 15.565], [6.218, 7.616, 15.568], [4.188, 1.66, 15.548], [0.214, 5.649, 15.575], [3.182, 6.685, 16.471], [7.156, 2.67, 16.46], [2.213, 1.676, 17.348], [6.174, 5.647, 17.332], [4.198, 3.671, 17.325], [0.167, 7.651, 17.369], [5.177, 0.672, 18.234], [1.177, 4.666, 18.261], [0.186, 1.663, 19.129], [4.181, 5.664, 19.129], [6.183, 3.672, 19.13], [2.178, 7.674, 19.13], [7.191, 6.668, 20.018], [3.177, 2.667, 20.02], [6.175, 1.664, 20.888], [2.192, 5.672, 20.92], [0.187, 3.676, 20.904], [4.182, 7.672, 20.906], [1.188, 0.675, 21.797], [5.173, 4.674, 21.785], [4.175, 1.678, 22.692], [0.179, 5.699, 22.682], [2.194, 3.676, 22.694], [6.159, 7.684, 22.678], [3.19, 6.723, 23.6], [7.19, 2.673, 23.526]]}}], "notes_on_the_results": {"notes": ["in cells 1, 2 and 3 the two interfaces together are rich in the semiconductor's anions, as the search could choose among a face's endings and add atoms; a real contact with fewer to draw on could have another barrier", "at electron barriers under 0.15 eV the Fermi level is inside r²SCAN's own conduction band, whose electrons may hold the barrier up", "in all of its cells the two crystals have mixed, so the interface isn't abrupt: the barrier there is that of the mixed layer found, and not of the contact's own crystal and face, and the interface energy includes the heat of that reaction, as far as this thin cell and short search let it go", "the search could add or remove atoms at the chemical potentials given, as if from a reservoir, and the interface energy includes what that gained; had the two crystals been their only source, with pure elements left over or the alloy's proportions shifted, the same cells would give 0.03 J/m², or less if those elements reacted in turn", "along (001) this ordered alloy is a stack of pure planes, and the search tried only three of each face's four endings, so which parent compound's layer meets the contact, and a surplus of up to a plane, may come from that limit or from only a slight preference"]}, "run_times": ["structure search with the learned potential PET-MAD, 3 runs (89 to 151 atoms): 437 to 701 s each on 16 vCPUs (AMD EPYC).", "r²SCAN relaxation in our DFT code, 3 runs (89 to 151 atoms): 112 to 299 s each on 16 vCPUs (AMD EPYC, Intel Xeon).", "r²SCAN single point in our DFT code (89 atoms): 418 s on 16 vCPUs (AMD EPYC).", "r²SCAN single point in our DFT code, 2 runs (122 to 151 atoms): 159 to 258 s each on 16 vCPUs (Intel Xeon)."]}